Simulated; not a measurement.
{"material": "amorphous SiO₂/largely crystalline HfO₂ with an oxide layer of 75% Sm and 25% Al", "family": "dipole layers between amorphous silica and largely crystalline hafnia", "design": {"dopant": "Sm", "codopant": "Al", "share": 25}, "added_cations_1e14_per_cm2": {"Al": 1.81, "Sm": 5.44}, "method": "Learned potentials made this structure. NEP89 quenched the two films, and PET-MAD relaxed them, and then, with every mass set to 25 u, melted the middle of the stack at 5000 K, held it at 3200 K for 4.5 ps, cooled it to 1400 K in 9 ps and then to 100 K, and relaxed it. r²SCAN in our DFT code at 500 eV (PAW, Γ point, dipole correction) then relaxed it for up to 12 steps, towards 0.12 eV/Å. Atoms tagged 0 stayed where the potentials put them, and those tagged 2 moved as one body. The undoped stacks' and crystalline oxides' values were calculated beforehand in our DFT code, with the same PAW files. A threshold shift is the vacuum step of a blank, which is the same stack with a layer of HfO₂, less this stack's. The learned potential is poor for open 4f shells, so it melted Y in place of Sm, and only the DFT relaxation tells the two apart. There Sm is trivalent, with its 4f electrons held in the core, so their levels are left out of the gap.", "check_against_measurements": "This method missed its check: for six elements, differences between mean shifts were 0.32 V off, where 0.25 was allowed and predicting no change gives 0.44. That supports a large change's direction, and not its size. The other quantities are unchecked. Measured with Al alone, in other stacks: +40 mV for each 10¹⁴/cm² (Suarez-Segovia et al., IEEE Electron Device Letters), and +0.12 V for 0.56 nm of its oxide (Zheng et al., IEEE Transactions on Electron Devices, 2022). No measured shift was compared for Sm.", "limits": "There is no silicon channel, gate metal or fixed charge, and the layer was put at the interface by hand. The potentials have no explicit long-range electrostatics. PET-MAD's energies favour large dipoles more than r²SCAN's do, so it probably exaggerates differences between layers. The slab's free faces can set its gap. The melt's height is fixed by an assumed volume for each oxide, which the added thickness mostly repeats.", "note": "This is one small glass. Its step scatters from glass to glass by 0.6 to 1.2 V, depending on the layer, so only the mean of many is a prediction. A state's shares are as our DFT code divides it among the atoms, and another division would give other shares.", "caution": "Some of these results are doubtful; see the notes after them.", "zero_of_the_shifts": "The blank only adds HfO₂ to HfO₂, which should shift nothing, yet its vacuum step lies 0.26 ± 0.05 V from that of the stack with no layer, for an unknown cause. So the zero of these shifts is unsure by about that much, and those from the blank were mostly more negative than the measured ones.", "threshold_shift_of_all_cells_V": {"mean": -0.41, "standard_error": 0.08, "cells": 128, "mean_from_the_stack_with_no_layer": -0.145}, "r2SCAN": {"vacuum_step_hafnia_less_silica_eV": -0.622, "slab_gap_eV": 4.232, "highest_filled_state_shares": {"O": 0.95, "Si": 0.0, "Hf": 0.05, "Sm": 0.0, "Al": 0.0}, "lowest_empty_state_shares": {"O": 0.4, "Si": 0.0, "Hf": 0.57, "Sm": 0.03, "Al": 0.0}, "threshold_shift_V": -0.839, "largest_force_left_eV_per_angstrom": 0.112, "dopants": {"Al": {"effective_coordination_number": 4.42, "oxygen_bond_angstrom": 1.801, "share_of_its_oxygens_on_Si": 0.33, "share_of_its_oxygens_on_Hf": 0.44}, "Sm": {"effective_coordination_number": 5.41, "oxygen_bond_angstrom": 2.35, "share_of_its_oxygens_on_Si": 0.39, "share_of_its_oxygens_on_Hf": 0.43}}, "Si_O_Si_bridges": 43, "oxygens_on_one_Si": 10, "O_O_bonds": 0}, "structure_from_the_learned_potentials": {"cell_angstrom": [10.5, 10.5, 29.0], "elements": "O Si O O O O O O O O O O O Si Si Si O O Si Si O O O O Si Si O Si Si O Si O Si O O O O Si O Si Si O O O Si O O O O O Si O O O O O O O Si O Si O Si O O Si Si Si Si O O O Hf O O Hf Hf O O O O O O O O O O O O Hf O O O Hf O Hf O O O O O O Hf O Hf O O Hf Hf Hf O O Hf O O O Hf Hf O O O O Hf O Hf Hf O Hf O Hf O Hf O O Hf Hf O O O Hf O O O Hf O Sm O Sm Al O O Sm O Sm O O O Sm O O O O Al Sm", "tags": "01100111000100001100110111110001100100111000001010010110000111100011001111121122222111212221111211212221112211212222112211212122112221122211121211111111111111111111", "positions_angstrom": [[9.02, 7.674, 5.966], [5.882, 5.867, 16.264], [3.4, 7.495, 10.494], [6.569, 7.898, 8.576], [5.704, 0.952, 7.618], [2.661, 7.189, 14.569], [7.155, 6.933, 16.367], [2.368, 1.6, 9.896], [7.184, 9.766, 6.028], [5.627, 4.313, 5.4], [6.888, 3.154, 7.285], [1.423, 3.75, 11.249], [9.786, 10.264, 5.926], [10.114, 6.482, 6.304], [3.222, 9.884, 6.246], [6.782, 3.162, 5.657], [9.28, 8.325, 12.239], [7.232, 6.186, 19.532], [4.653, 4.762, 6.666], [9.652, 3.538, 5.941], [5.637, 6.163, 10.303], [1.947, 9.507, 9.685], [3.261, 10.345, 7.798], [5.618, 2.611, 9.67], [3.5, 5.905, 14.09], [2.115, 7.895, 9.644], [5.154, 0.339, 11.05], [9.885, 7.216, 11.129], [9.175, 4.836, 8.563], [6.327, 1.685, 5.166], [5.993, 0.391, 6.094], [9.464, 0.44, 12.227], [5.45, 9.843, 12.33], [0.166, 2.249, 5.799], [3.303, 5.57, 6.242], [10.118, 5.817, 11.906], [5.41, 5.811, 7.632], [2.508, 6.942, 6.658], [5.433, 8.282, 11.894], [5.381, 1.966, 11.131], [7.934, 8.54, 9.242], [2.224, 7.022, 8.251], [3.272, 8.268, 6.166], [9.987, 6.098, 7.896], [8.67, 9.215, 6.457], [1.891, 0.118, 5.625], [7.859, 9.683, 10.377], [4.352, 3.371, 7.502], [7.08, 10.062, 12.736], [10.084, 5.055, 5.494], [0.534, 0.724, 6.329], [9.728, 4.225, 9.932], [1.067, 7.062, 5.947], [3.922, 2.583, 11.746], [2.644, 4.508, 14.18], [8.748, 9.251, 8.078], [8.274, 3.358, 5.085], [9.363, 3.619, 7.524], [5.638, 2.512, 8.091], [6.57, 2.319, 12.096], [8.439, 9.748, 11.876], [4.139, 6.05, 12.565], [10.337, 4.241, 11.407], [4.597, 10.316, 5.526], [0.81, 0.624, 7.958], [6.348, 6.304, 8.832], [2.321, 2.372, 11.345], [4.653, 6.965, 11.341], [2.168, 0.381, 8.848], [7.698, 5.417, 8.827], [8.742, 7.344, 10.003], [0.791, 7.48, 10.457], [8.818, 5.297, 16.548], [9.299, 6.701, 17.928], [8.531, 9.401, 17.99], [2.007, 0.802, 23.482], [0.651, 7.835, 18.345], [8.867, 4.076, 18.37], [3.756, 7.201, 23.914], [3.756, 10.008, 23.855], [7.255, 10.01, 23.862], [7.258, 1.952, 23.913], [3.757, 4.759, 23.86], [0.846, 9.645, 13.995], [7.257, 3.745, 20.362], [7.65, 1.93, 16.874], [8.997, 4.806, 21.906], [3.07, 0.677, 15.752], [9.006, 7.527, 22.099], [9.006, 0.805, 23.485], [5.505, 10.054, 21.901], [7.298, 8.815, 20.21], [9.697, 3.424, 12.623], [5.359, 10.113, 19.75], [0.34, 6.286, 19.956], [2.007, 6.053, 23.487], [9.446, 1.413, 18.908], [6.173, 2.151, 14.738], [8.996, 10.054, 21.901], [1.046, 1.353, 17.357], [7.255, 4.761, 23.868], [5.506, 4.805, 21.906], [5.508, 0.804, 23.486], [8.614, 9.994, 14.874], [5.459, 4.75, 19.718], [3.918, 8.766, 20.229], [3.756, 1.949, 23.912], [0.258, 3.39, 22.387], [0.239, 2.945, 18.228], [2.154, 4.972, 19.796], [2.004, 4.801, 21.904], [5.142, 6.035, 17.719], [3.759, 8.639, 22.384], [2.007, 2.275, 22.095], [5.507, 7.526, 22.101], [2.004, 10.05, 21.899], [3.833, 7.554, 18.6], [9.104, 5.354, 19.931], [0.254, 10.009, 23.852], [0.258, 7.201, 23.912], [4.304, 2.874, 16.276], [0.046, 8.986, 19.924], [0.257, 8.638, 22.383], [10.357, 3.922, 16.462], [7.257, 3.395, 22.39], [8.896, 10.167, 19.827], [7.258, 7.203, 23.915], [3.758, 3.39, 22.386], [0.253, 3.73, 20.172], [7.557, 2.43, 18.83], [0.258, 1.95, 23.912], [9.005, 6.055, 23.49], [5.509, 2.277, 22.101], [3.822, 3.661, 20.285], [7.339, 7.812, 18.298], [5.508, 6.054, 23.49], [9.007, 2.278, 22.098], [0.256, 4.759, 23.858], [9.674, 5.902, 14.901], [3.113, 1.785, 17.436], [2.476, 8.764, 17.753], [2.007, 7.524, 22.097], [7.052, 0.819, 19.849], [7.256, 8.644, 22.387], [5.887, 3.372, 18.228], [0.498, 3.979, 14.393], [4.252, 0.855, 18.738], [2.366, 9.138, 15.486], [0.372, 0.695, 13.36], [3.907, 6.114, 20.014], [1.751, 1.562, 12.637], [9.735, 8.233, 14.599], [2.106, 6.374, 18.254], [4.102, 1.865, 14.219], [10.182, 1.771, 14.614], [6.87, 4.533, 16.107], [4.523, 10.27, 13.551], [9.526, 0.426, 16.511], [4.871, 5.888, 15.041], [5.542, 8.739, 18.171], [2.148, 3.532, 18.291], [0.239, 8.703, 16.497], [6.114, 2.857, 16.368], [7.942, 1.662, 13.639]]}, "structure_after_r2SCAN": {"cell_angstrom": [10.5, 10.5, 29.0], "elements": "O Si O O O O O O O O O O O Si Si Si O O Si Si O O O O Si Si O Si Si O Si O Si O O O O Si O Si Si O O O Si O O O O O Si O O O O O O O Si O Si O Si O O Si Si Si Si O O O Hf O O Hf Hf O O O O O O O O O O O O Hf O O O Hf O Hf O O O O O O Hf O Hf O O Hf Hf Hf O O Hf O O O Hf Hf O O O O Hf O Hf Hf O Hf O Hf O Hf O O Hf Hf O O O Hf O O O Hf O Sm O Sm Al O O Sm O Sm O O O Sm O O O O Al Sm", "tags": "01100111000100001100110111110001100100111000001010010110000111100011001111121122222111212221111211212221112211212222112211212122112221122211121211111111111111111111", "positions_angstrom": [[9.02, 7.674, 5.966], [6.382, 6.001, 16.294], [3.37, 7.418, 10.574], [6.569, 7.898, 8.576], [5.704, 0.952, 7.618], [3.026, 7.127, 14.671], [7.661, 7.065, 16.367], [2.367, 1.658, 9.814], [7.184, 9.766, 6.028], [5.627, 4.313, 5.4], [6.888, 3.154, 7.285], [1.434, 3.82, 11.261], [9.786, 10.264, 5.926], [10.114, 6.482, 6.304], [3.222, 9.884, 6.246], [6.782, 3.162, 5.657], [9.323, 8.324, 12.245], [7.768, 6.328, 19.591], [4.653, 4.762, 6.666], [9.652, 3.538, 5.941], [5.657, 6.182, 10.297], [2.01, 9.507, 9.706], [3.261, 10.345, 7.798], [5.741, 2.618, 9.675], [3.929, 5.902, 14.19], [2.141, 7.883, 9.664], [5.188, 0.41, 11.083], [9.886, 7.232, 11.119], [9.175, 4.836, 8.563], [6.327, 1.685, 5.166], [5.993, 0.391, 6.094], [9.626, 0.398, 12.16], [5.531, 9.909, 12.352], [0.166, 2.249, 5.799], [3.303, 5.57, 6.242], [10.13, 5.84, 11.892], [5.41, 5.811, 7.632], [2.508, 6.942, 6.658], [5.475, 8.374, 11.818], [5.361, 2.038, 11.14], [7.932, 8.546, 9.252], [2.224, 7.022, 8.251], [3.272, 8.268, 6.166], [9.987, 6.098, 7.896], [8.67, 9.215, 6.457], [1.891, 0.118, 5.625], [7.907, 9.692, 10.39], [4.352, 3.371, 7.502], [7.176, 10.116, 12.737], [10.084, 5.055, 5.494], [0.534, 0.724, 6.329], [9.719, 4.219, 9.936], [1.067, 7.062, 5.947], [3.915, 2.729, 11.593], [3.199, 4.424, 14.259], [8.748, 9.251, 8.078], [8.274, 3.358, 5.085], [9.363, 3.619, 7.524], [5.638, 2.512, 8.091], [6.367, 2.391, 12.309], [8.526, 9.754, 11.884], [4.425, 6.079, 12.623], [10.336, 4.273, 11.41], [4.597, 10.316, 5.526], [0.81, 0.624, 7.958], [6.348, 6.304, 8.832], [2.341, 2.434, 11.259], [4.724, 7.009, 11.353], [2.168, 0.381, 8.848], [7.698, 5.417, 8.827], [8.725, 7.337, 10.01], [0.77, 7.503, 10.41], [9.308, 5.322, 16.634], [9.826, 6.799, 17.919], [9.031, 9.503, 18.066], [2.545, 0.975, 23.572], [1.154, 7.989, 18.36], [9.401, 4.198, 18.465], [4.294, 7.374, 24.004], [4.294, 10.181, 23.944], [7.792, 10.183, 23.952], [7.796, 2.124, 24.002], [4.294, 4.932, 23.95], [1.169, 9.626, 13.889], [7.803, 3.915, 20.462], [8.098, 2.052, 17.025], [9.534, 4.978, 21.996], [3.456, 0.952, 15.777], [9.543, 7.699, 22.188], [9.543, 0.977, 23.574], [6.043, 10.226, 21.991], [7.822, 8.936, 20.284], [9.713, 3.449, 12.623], [5.89, 10.242, 19.823], [0.846, 6.452, 20.015], [2.544, 6.226, 23.576], [9.945, 1.545, 19.044], [6.598, 2.273, 14.939], [9.533, 10.227, 21.99], [1.546, 1.448, 17.51], [7.792, 4.934, 23.958], [6.043, 4.978, 21.995], [6.045, 0.976, 23.576], [8.95, 10.097, 14.844], [5.976, 4.916, 19.825], [4.432, 8.927, 20.296], [4.294, 2.122, 24.002], [0.795, 3.562, 22.476], [0.753, 3.048, 18.339], [2.672, 5.131, 19.874], [2.542, 4.974, 21.994], [5.661, 6.222, 17.745], [4.296, 8.812, 22.473], [2.545, 2.447, 22.185], [6.044, 7.699, 22.191], [2.542, 10.222, 21.989], [4.336, 7.726, 18.65], [9.639, 5.492, 20.022], [0.792, 10.181, 23.942], [0.795, 7.374, 24.002], [4.779, 3.079, 16.448], [0.578, 9.137, 19.952], [0.795, 8.811, 22.472], [10.791, 3.87, 16.498], [7.794, 3.567, 22.479], [9.409, 10.276, 19.912], [7.796, 7.375, 24.005], [4.295, 3.563, 22.476], [0.772, 3.888, 20.275], [8.076, 2.565, 18.976], [0.796, 2.122, 24.001], [9.543, 6.228, 23.579], [6.046, 2.449, 22.19], [4.348, 3.824, 20.37], [7.839, 7.922, 18.349], [6.045, 6.227, 23.58], [9.544, 2.451, 22.188], [0.793, 4.932, 23.947], [10.111, 5.838, 14.936], [3.596, 1.923, 17.532], [2.98, 8.889, 17.734], [2.544, 7.696, 22.187], [7.57, 0.948, 19.966], [7.794, 8.816, 22.476], [6.412, 3.539, 18.366], [0.894, 3.94, 14.358], [4.81, 0.97, 18.763], [2.869, 9.302, 15.362], [0.564, 0.629, 13.28], [4.432, 6.276, 20.058], [1.813, 1.579, 12.501], [10.046, 8.227, 14.666], [2.612, 6.525, 18.333], [4.523, 2.219, 14.253], [10.526, 1.781, 14.541], [7.344, 4.649, 16.202], [4.646, 10.299, 13.617], [9.96, 0.569, 16.541], [5.364, 5.969, 15.058], [6.071, 8.884, 18.245], [2.644, 3.674, 18.386], [0.694, 8.847, 16.505], [6.577, 2.994, 16.557], [8.207, 1.785, 13.61]]}, "notes_on_the_results": {"known_limit": "Where our DFT code holds a lanthanide's 4f shell in the core, it uses pslibrary's PAW files with an added f projector. That projector was set by agreement with VASP, so a repeat in VASP isn't wholly independent. "}, "run_times": ["melt and quench of 2 cells with the learned potential PET-MAD, 64 runs (164 atoms): 2,030 to 4,439 s each on 4 vCPUs (AMD EPYC, Intel Xeon).", "r²SCAN relaxation in our DFT code, 128 runs (164 atoms): 111 to 1,265 s each on 16 vCPUs (AMD EPYC, Intel Xeon).", "HSE06 single point in our DFT code, 4 runs (164 atoms): 467 to 897 s each on 16 vCPUs (AMD EPYC, Intel Xeon)."]}